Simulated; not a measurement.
{"formula": "TiFe2Pt", "space_group": "P4/mmm", "property": "optical response and colour of a metal", "method": {"name": "r²SCAN", "program": "dft", "known_error": "In our tests on 21 metals, its reflectance near 633 nm missed the measured one by 4 percentage points in the median, but by 19 to 28 in copper, TiN and AuAl₂, and in an earlier test by 38 in VN."}, "notes": ["The spectrum is that of independent particles, without local fields or spin–orbit coupling. The free electrons' damping isn't calculated, but taken as 0.1 eV. The transitions between bands are smeared by 0.1 eV, and their lifetimes, which would smooth peaks and dips, are left out.", "A reflectance is a flat surface's at normal incidence, and the colour is that of its mirror reflection in daylight. They and ε are means over polarisations. The film is free-standing and has that mean ε, and the sunlight is AM1.5G. The sphere is far smaller than the wavelength, and a value for a range is a mean over photon energy.", "These are the figures of the magnetic order that is given, and can change much with that order. The plasma energy and colour can be far off if the moments are false.", "The lowest plasmon is taken as the first energy at which ε₁ rises through zero with an ε₂ under 2, or under 5 if that zero is sharp. The strongest peak of energy loss can lie far higher. Over 8 eV ε₁ often grazes zero, so the plasmon can be many eV wide, and another zero could have counted. Its energy hasn't been tested against measurement.", "The remaining notes are on the crystal's structure and ground state.", "r²SCAN puts the magnetic metals Cr, Fe and Co too low in energy beside many of their compounds, so one that has been made can seem unstable, most of all where that element is among its competing phases.", "r²SCAN can give a metal moments that are too large, or that the real one lacks, and can choose the wrong order."], "structure": {"cell": {"a": 3.794, "c": 3.767}, "sites": [["Ti", "1a", 0, 0, 0], ["Fe", "2e", 0, 0.5, 0.5], ["Pt", "1c", 0.5, 0.5, 0]], "relaxed_in": "r²SCAN", "starting_structure": "a calculated one from the Alexandria database"}, "values": {"unscreened_plasma_energy_of_free_electrons_eV": 4.18, "least_unscreened_plasma_energy_over_polarisations_eV": 4.09, "polarisation_of_plasmon_and_onset": "none, as they are those of the mean ε", "lowest_plasmon_eV": 11.83, "interband_onset_eV": null, "reflectance_percent": {"450 nm": 58, "550 nm": 65, "633 nm": 62, "650 nm": 62}, "permittivity_at_633_nm": {"ε1": 6.1, "ε2": 39}, "interband_ε2": {"0.5 eV": 31, "0.75 eV": 28, "1 eV": 26, "1.25 eV": 25, "1.5 eV": 31, "2 eV": 38, "3 eV": 20, "5 eV": 6.8}, "colour_CIELAB": {"L*": 84, "a*": -3, "b*": 4, "C*": 5}, "sunlight_absorbed_by_an_opaque_piece_percent": 40, "daylight_through_a_10_nm_film_percent": 11, "width_of_hyperbolic_range_eV": 0.0, "absorption_of_a_small_sphere_in_water_um2_per_um3": {"400 to 700 nm": 9.9, "700 to 1350 nm": 3.2}, "mean_interband_ε2_from_800_to_2500_nm": 27}, "ground_state": {"method": "r²SCAN", "program": "dft", "energy_above_hull_meV_per_atom": 80, "magnetic_order": "ferrimagnetic"}, "notes_on_the_results": {"notes": ["The free electrons' plasma energy is 4.18 eV (4.1 across c and 4.3 along c). The mean ε₁ first rises through zero at 0.74 eV, but with an ε₂ of 32 that is too damped to count as a plasmon. The lowest zero that is sharp, or has little loss, is the plasmon at 11.83 eV.", "Up to 8 eV, the mean ε₂ of the transitions between bands has a local peak of 42 at 1.8 eV. It is already over 1 at 0.3 eV, the lowest energy that is looked at, so no onset is given. A clear window, in which it stays under 1 just above the plasmon, is looked for only where the plasmon lies under 5 eV.", "The absorption of a small sphere of it in water has no strong, clear peak between 0.5 and 5 eV, but rises to 77 μm² per μm³ by 5 eV. The sphere's plasmon needs ε₁ near −3.5 and a small ε₂.", "From 2.61 eV to 2.80 eV, ε₁ is negative for one polarisation and positive for another. But to count as hyperbolic it has to be larger in size than ε₂ in both, and no such range is 0.05 eV wide. Within that stretch it comes nearest at 2.72 eV, where ε is −5.1 + 20i across c and 1.1 + 25i along c."]}, "run_times": {"this_property": ["r²SCAN single point with independent-particle optics (4 atoms, 3,920 k-points, 1,960-point k-mesh for the optics, 71 bands, k·p interpolation between the k-points, spin-polarised): 92 s on 4 vCPUs (AMD EPYC)."]}}